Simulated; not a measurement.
{"formula": "Cr5Si3", "space_group": "I4/mcm", "property": "relaxed structure and ground state", "method": {"name": "BEEF-vdW", "program": "VASP 6.6.1", "in_general": "The crystal is relaxed with density functional theory in VASP, a plane-wave PAW code, using BEEF-vdW, a nonlocal van der Waals functional that was trained on molecules, solids and surfaces, with spin. DFT starts from a learned potential's guess (PET-MAD or PET-OMat) where that lies near the starting structure, and from the starting structure too where the guess goes far. A few collinear magnetic orders are tried wherever a moment survives, and the relaxation keeps the starting symmetry unless such an order lowers it. All this is at 0 K, for perfectly ordered crystals, without zero-point energy, spin–orbit coupling or a Hubbard U. VASP gives the energies, forces and stresses, and our own optimiser moves the atoms and the cell, with the stress corrected for the finite cutoff."}, "values": {"volume_Å3_per_atom": 11.78, "density_g_per_cm3": 6.06, "formation_energy_eV_per_atom": -0.285, "band_gap_eV": 0.0, "magnetic_order": "none"}, "structure": {"cell": {"a": 9.076, "c": 4.576}, "sites": [["Cr", "4b", 0, 0.5, 0.25], ["Cr", "16k", 0.0763, 0.2279, 0], ["Si", "4a", 0, 0, 0.25], ["Si", "8h", 0.1673, 0.6673, 0]], "relaxed_in": "BEEF-vdW", "starting_structure": "a measured one from the Crystallography Open Database", "before_relaxation": {"space_group": "I4/mcm", "cell": {"a": 9.17, "c": 4.636}, "sites": [["Cr", "4b", 0, 0.5, 0.25], ["Cr", "16k", 0.075, 0.224, 0], ["Si", "4a", 0, 0, 0.25], ["Si", "8h", 0.165, 0.665, 0]]}}, "measured": ["Measured at an unlisted temperature: a = 9.170 Å and c = 4.636 Å (Dauben et al., Journal of Physical Chemistry 60, 443, 1956; COD 1527284). The relaxed volume is 3.3% smaller. In the measured cell, the relaxed fractional coordinates put every atom within 0.04 Å of its measured place."], "notes_on_the_results": {"notes": ["Relaxed Cr₅Si₃: space group I4/mcm, 16 atoms in the primitive cell, 11.78 Å³ per atom, 6.06 g/cm³", "Neighbours: Cr1 has 10 Cr (2 at 2.29 and 8 at 2.81 Å) and 4 Si at 2.43 Å. Cr2 has 6 Si at 2.39 to 2.61 Å and 9 Cr at 2.51 to 3.08 Å. Si1 has 2 Si at 2.29 Å and 8 Cr at 2.46 Å. Si2 has 10 Cr at 2.39 to 2.61 Å.", "Formation energy: −0.285 eV per atom, from antiferromagnetic bcc Cr (space group Im-3m) and Si (space group Fd-3m).", "Magnetism: no moments.", "No state is clearly lower than this one, of those found from 16 collinear starts. On the structure relaxed from parallel spins, rougher runs with fewer k-points give the states these energies in meV per magnetic atom, by the share of Cr2–Cr2 pairs that are opposed: none at 2.51 Å, all at 2.67 Å and all at 3.00 Å (0.3 μB on Cr), −0.8; no moments, 0. With each relaxed and with the full k-points, the lowest of them lies 0.8 meV per magnetic atom below this state, which is too little to count. The atoms that count as magnetic here are 4/5 of the Cr.", "Band gap (BEEF-vdW): none, so it is a metal. The density of states at the Fermi level, averaged over about 0.1 eV, is 0.90 per eV per atom."]}, "run_times": {"this_calculation": ["VASP, BEEF-vdW single point, 21 runs: from 47 s (16 atoms, 160 k-points, light settings) to 35 min (32 atoms, 80 k-points, spin-polarised, light settings) on 32 vCPUs, summing to 3.2 h.", "The learned potential PET-OMat, finite-difference Hessian to precondition DFT's relaxation, 4 runs (16 atoms): 7 to 20 s each on 4 vCPUs (AMD EPYC), summing to 51 s.", "VASP, BEEF-vdW relaxation, 4 runs (16 atoms, 160 k-points): from 4.5 min (4 steps) to 44 min (spin-polarised, 6 steps) on 32 vCPUs, summing to 1.7 h.", "VASP, BEEF-vdW single point with band energies (16 atoms, 320 k-points, bands at 82 k-points): 5.0 min on 32 vCPUs (AMD EPYC).", "Together these used 161 vCPU-hours."]}}